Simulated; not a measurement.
{"defect": "Ge in place of Si", "place": "5.7 Å into the amorphous SiO₂ from interface 2, amorphous InGaZnO₄ over amorphous SiO₂", "stack": "amorphous SiO₂ on amorphous InGaZnO₄", "series": ["Ge on the Si site of amorphous SiO₂ in a stack of amorphous SiO₂ on amorphous InGaZnO₄, by its depth at interface 2, amorphous InGaZnO₄ over amorphous SiO₂"], "model": "The clean cell has 245 atoms and is 11.0 × 11.0 Å in the plane. It repeats 14 Å of amorphous InGaZnO₄ and 12 Å of amorphous SiO₂, with no vacuum. The periodic stack has 14 Å of amorphous InGaZnO₄ and 12 Å of amorphous SiO₂, with two abrupt interfaces and no hydrogen. Both glasses were melted and quenched together, with walls to keep their cations from mixing, on the learned potential NEP89, and then annealed on the learned potential PET-MAD, while a restraint kept the layers from polarising along the normal. This one was chosen from 8 that r²SCAN relaxed, by their energies, gaps, built-in fields and odd coordinations. r²SCAN aged it by keeping whichever of 644 local disturbances lowered it, and relaxed its atoms and its period at a fixed area. The disorder of so small a cell leaves a built-in field of about 0.6 V/nm in the amorphous SiO₂, in r²SCAN. It is one model of many possible local structures.", "method": "Plane-wave PAW DFT in our DFT code, with waves that fade out about a cutoff of 510 eV and end at 561, the one k-point (¼, ¼, ¼) and 0.01 eV of Gaussian smearing. The meta-GGA r²SCAN and the screened hybrid HSE06 each relaxed all the atoms, at a fixed lattice. The learned potential PET-MAD, which knows no charge, relaxed 48 starts near this site and proposed 10 forms. Rough neutral single points, and then the relaxed states' orbitals, suggested which charges could be stable with the Fermi level between about -0.8 and 4.2 eV on HSE06's scale below. No charge past ±4 was tried, nor past ±2 in a cell that differs from the clean one only by an O atom or an added H. r²SCAN relaxed the likeliest forms, and some that were built by rule, with the charge +4, +3, +1, 0 or −1. In each charge that it held, it also relaxed any new form among the lowest two that another learned potential found from those forms and 32 or more distortions. That search had two rounds, whose starts and forms are counted together, repeats included. The second had more and other distortions, and handed up to twice as many forms to r²SCAN. HSE06 relaxed the lowest of them and further starts, with the charge 0 or −1. Each charge's lowest state was then solved again, in every functional, with a free spin and a search for lower electronic states. A charge counts only if it stays at the defect. Its periodic images are removed by this study's own solution of Komsa and Pasquarello's model, with a Gaussian charge and a fitted dipole between layers of calculated permittivity, lined up at the far atoms. As a check, HSE06 relaxed each state again in a cell of twice the area, without that search. A layer's band edges are calculated apart, in the same functional on a k-mesh, and lined up by the potential at its inner atoms. They are the bulk material's, and lack a thin layer's confinement, though a monolayer's are those of the lone sheet. A crystal's have r²SCAN's shift from spin–orbit coupling, which nothing else has, and a glass's lie in the tails of its bands. No energy has vibrations or temperature.", "known_errors": "Against 10 measured levels of dangling bonds at Si and SiC under SiO₂, HSE06 was 0.58 eV off on average (28% of the gap). That failed our check, as it did no better between like cases than predicting no change. On Si its +1/0 levels were on average 0.31 eV too low (28%), and its 0/−1 levels 0.13 eV too high (12%). On SiC those of a C adatom over a second-layer C, which may not be the measured centre, were 2.01 eV too high (62%). Against 46 measured levels of main-group defects in bulk crystals, placed in the middle of such stacks' channels, HSE06 gave a value for 43, and was 0.13 eV off on average (7% of the gap). That missed our marks, but beat predicting no change between like cases. Against 24 measured levels of transition metals placed likewise, HSE06 was 0.18 eV off on average (13% of the gap). That passed our check. Against 9 measured levels in insulators, which are less surely assigned, HSE06 gave a value for 7, and was 0.54 eV off on average (8% of the insulator's calculated gap), mostly too low. That missed our marks, but beat predicting no change between like cases. Against 36 measured valence offsets at insulators, HSE06 was 0.73 eV off on average (36% of their size), mostly too low. That missed our marks, but beat predicting no change between like cases. HSE06's isotropic hyperfine couplings were a median of 22% from 9 measured ones. That missed our marks, but beat predicting no change between like cases. This stack's HSE06 barrier for holes from amorphous InGaZnO₄ into amorphous SiO₂, as a mean over its interfaces, is 0.81 eV (51%) under one laboratory's measurement. A 4×4 k-mesh moved r²SCAN's formation energies of seven defects by up to 0.03 eV (about 1%) in a stack on Si that is 12 Å wide, and a Si vacancy's by 0.18 eV (about 5%) in one of 11 Å. The search for forms had one round unless the method says two, and it can miss a lower one, above all in a glass. After one round, a harder search put some charge over 0.1 eV lower in r²SCAN in 18 of 70 random defects, by 0.55 eV on average (19% of those formation energies) and up to 1.3. After two, a third round did so in 8 of 50 others, by 0.47 eV on average (23% of those formation energies) and up to 1.0. A state with fewer than two unpaired electrons had our DFT code's light search for lower electronic states, and its standard one lowered none of 180 such states. In 139 defects, VASP's r²SCAN levels on the same structures differed by 0.02 eV on average (0.8% of the first layer's HSE06 gap).", "notes": ["None of the other charges that were tried gave HSE06 a deep level in that range. This cell can't show a shallow level.", "The defect may have further levels in its own layer's wider gap, since a charge whose orbital lies in the bands of amorphous InGaZnO₄ can't be kept on it here."], "conventions": "Edges, levels and orbitals count from each functional's own valence edge of amorphous InGaZnO₄, where that layer comes nearest to the defect. A formation energy has the Fermi level there, and exchanges atoms with Ge and Si. A solid element has its r²SCAN structure, a dense k-mesh, and no spin unless it's Cr, Mn, Fe, Co or Ni. Atoms keep their numbers in the clean stack. The near atoms' places count from the defect's centre, with z across the layers. Each is at its periodic image nearest that, so a bond may cross the cell's edge. An IAO charge is an atom's charge in our DFT code's intrinsic atomic orbitals.", "the_site_in_the_clean_stack_in_HSE06": {"atoms": [{"atom": "Si142", "bonds_angstrom": ["O 1.598", "O 1.604", "O 1.614", "O 1.622"], "bond_angles_degrees": [105.3, 109.2, 109.2, 109.8, 110.0, 113.2], "iao_charge": 1.84}]}, "band_edges_eV": {"HSE06": {"amorphous InGaZnO₄": {"valence": 0.0, "conduction": 2.62}, "amorphous SiO₂": {"valence": -0.78, "conduction": 6.69}}, "HISS": {"amorphous InGaZnO₄": {"valence": 0.0, "conduction": 3.55}, "amorphous SiO₂": {"valence": -0.92, "conduction": 7.62}}, "TASK": {"amorphous InGaZnO₄": {"valence": 0.0, "conduction": 2.47}, "amorphous SiO₂": {"valence": -0.98, "conduction": 7.51}}, "r²SCAN": {"amorphous InGaZnO₄": {"valence": 0.0, "conduction": 1.51}, "amorphous SiO₂": {"valence": -0.77, "conduction": 5.59}}}, "lowest held charges as the Fermi level rises through the gap of amorphous InGaZnO₄": {"HSE06": ["0"], "HISS": ["0"], "TASK": ["0"], "r²SCAN": ["0"]}, "charge_states": [{"charge": "0", "formation_energy_eV": {"HSE06": 3.86, "HISS": 4.06, "r²SCAN": 3.93}, "in_HSE06": {"net_spin_moment_mu_B": 0, "atoms": [{"atom": "Ge246", "bonds_angstrom": {"O238": 1.711, "O84": 1.719, "O110": 1.731, "O139": 1.735}, "bond_angles_degrees": [104.0, 108.7, 109.6, 109.9, 110.5, 114.0], "iao_charge": 1.71}], "new_bonds_angstrom": {"O84–Ge246": 1.72, "O110–Ge246": 1.73, "O139–Ge246": 1.73, "O238–Ge246": 1.71}, "largest_move_of_a_host_atom_angstrom": {"within 5 Å": 0.18, "beyond": 0.08}, "included_correction_for_periodic_images_eV": 0.0, "near_atoms_angstrom": {"Ge246": [0.0, 0.0, 0.0], "O238": [0.75, -0.86, -1.27], "O84": [-1.67, 0.23, -0.33], "O110": [0.16, -0.88, 1.48], "O139": [0.61, 1.61, 0.22], "Si145": [0.31, 2.61, 1.45], "Si171": [0.27, -1.36, -2.75], "Si173": [-2.97, 0.76, 0.44], "Si163": [1.38, -1.43, 2.38], "O120": [-0.33, 1.74, 2.69], "O186": [2.77, -0.78, 1.87], "O101": [-0.24, 2.24, -2.67], "O126": [-2.75, 0.87, 2.03], "O190": [-0.33, -0.12, -3.56], "O182": [-0.91, -2.46, -2.66], "Si160": [-1.78, 1.23, 3.25], "Si162": [-1.12, 1.26, -3.63]}}, "change of HSE06's formation energy in a cell of twice the area, eV": 0.0}], "to_add_to_HSE06's_formation_energies_eV": {"with Si from amorphous SiO₂ that is in equilibrium with the element O": -8.58}, "charges_tried_and_not_held": {"HSE06": {"−1": "an electron lay in the stack's own empty states, wholly or in part"}, "r²SCAN": {"+4": "a hole lay in the stack's own filled states, wholly or in part", "+3": "a hole lay in the stack's own filled states, wholly or in part", "+1": "the charge or a change of bonds went elsewhere in the stack", "−1": "an electron lay in the stack's own empty states, wholly or in part"}}, "agreement_of_the_functionals": {"formation_energies_of_one_sign": "1 of 1"}, "run_times": ["r²SCAN relaxation in our DFT code (245 atoms): 102 s on 16 vCPUs (AMD EPYC).", "search of the defect's forms with the learned potential PET-MAD, 2 runs (245 atoms): 214 to 220 s each on 16 vCPUs (AMD EPYC, Intel Xeon).", "r²SCAN single point with a search for lower states in our DFT code, 2 runs (245 atoms): 126 to 407 s each on 16 vCPUs (AMD EPYC, AMD EPYC 9755).", "r²SCAN rough single points on the proposed forms in our DFT code, 4 runs (245 atoms): 36 to 234 s each on 16 vCPUs (AMD EPYC 9755).", "r²SCAN relaxation in our DFT code, 8 runs (245 atoms): 12 to 30 s each on one H100.", "relaxations with a learned potential, and not DFT, 2 runs (245 atoms): 8 to 16 s each on one shared H100.", "HSE06 relaxation in our DFT code (245 atoms): 22 s on one H200.", "HSE06 single point with a search for lower states in our DFT code (245 atoms): 39 s on one H200.", "HSE06 relaxation in our DFT code, 4 runs (245 to 490 atoms): 16 to 61 s each on one H100.", "HSE06 single point with a search for lower states in our DFT code (245 atoms): 37 s on one H100.", "HISS single point with a search for lower states in our DFT code (245 atoms): 51 s on one H100.", "HISS single point with a search for lower states in our DFT code (245 atoms): 61 s on one H200.", "TASK single point with a search for lower states in our DFT code (245 atoms): 13 s on one H100.", "TASK single point with a search for lower states in our DFT code (245 atoms): 119 s on 16 vCPUs (AMD EPYC)."]}